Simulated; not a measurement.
{"formula": "Ag2Au8Ga", "space_group": "C2/m", "property": "relaxed structure and formation energy", "method": {"name": "r²SCAN", "program": "dft", "known_error": "On alloys and other crystals with few anions or none in our tests, it missed measured formation enthalpies by 0.05 eV per atom and volumes by 1.5% on average. Its competing phases and elements may have used any of our builds. Put on one zero, their energies agreed within 0.13 meV per atom in nine of ten, but about one magnetic run in fifty ended in another state."}, "notes": ["A learned potential took the relaxation's first steps, and DFT finished it. No distortion of lower symmetry was looked for, except any that an order of spins or orbitals brings, so the crystal may be unstable against one.", "The values with spin–orbit coupling rest on a further run, with no atom moved. All the others leave it out.", "The hull is built from a list of measured and predicted phases of these elements, in the same method. Most of those were relaxed by a learned potential and then loosely by DFT, which in a few left the potential's cell as it was.", "In our tests the cohesive energies of 22 transition metals missed by 0.4 eV per atom on average, and a compound carries its elements' errors in proportion.", "The states at the Fermi level are averaged over about 0.1 eV.", "A label such as Au1 counts that element's sites, in the structure's order.", "The formation energy is relative to fcc Ag, fcc Au and α-Ga.", "Our list of phases has no other structure of this formula, so none was compared."], "structure": {"cell": {"a": 14.838, "b": 4.124, "c": 6.517, "beta": 106.79}, "sites": [["Ag", "4i", 0.2749, 0, 0.3693], ["Au", "4i", 0.0895, 0, 0.4348], ["Au", "4i", 0.1817, 0, 0.9075], ["Au", "4i", 0.3666, 0, 0.8281], ["Au", "4i", 0.4521, 0, 0.2769], ["Ga", "2a", 0, 0, 0]], "relaxed_in": "r²SCAN", "before_relaxation": {"source": "a calculated one from the Alexandria database", "space_group": "C2/m", "cell": {"a": 15.114, "b": 4.105, "c": 6.634, "beta": 106.56}, "sites": [["Ag", "4i", 0.2747, 0, 0.3689], ["Au", "4i", 0.0897, 0, 0.4393], ["Au", "4i", 0.1828, 0, 0.9088], ["Au", "4i", 0.3664, 0, 0.8259], ["Au", "4i", 0.4519, 0, 0.2752], ["Ga", "2a", 0, 0, 0]]}}, "values": {"formation_energy_eV_per_atom": -0.054, "energy_above_hull_meV_per_atom": 32, "cohesive_energy_eV_per_atom": 3.32, "band_gap_eV": 0.0, "states_at_fermi_level_per_eV_per_atom": 0.27, "unenhanced_sommerfeld_coefficient_mJ_per_K2_per_mol_of_atoms": 0.63, "density_g_per_cm3": 16.19, "volume_Å3_per_atom": 17.35, "magnetic_order": "none", "formation_energy_with_spin_orbit_eV_per_atom": -0.052, "band_gap_with_spin_orbit_eV": 0.0, "states_at_fermi_level_with_spin_orbit_per_eV_per_atom": 0.28, "dimensions_of_bonding": 3, "is_polar": false, "nearest_neighbours_Å": {"Au–Ga": 2.76, "Au–Au": 2.83, "Ag–Au": 2.86}, "neighbours": {"Ag": "10 Au at 2.86 to 2.96 Å and 2 Ag at 2.90 Å [cuboctahedron]", "Au1": "1 Ga at 2.76 Å, 8 Au at 2.87 to 3.01 Å and 3 Ag (1 at 2.90 and 2 at 2.91 Å) [cuboctahedron]", "Au2": "8 Au at 2.87 to 2.99 Å, 3 Ag at 2.93 Å and 1 Ga at 2.93 Å [cuboctahedron]", "Au3": "7 Au at 2.83 to 2.96 Å, 2 Ga at 2.85 Å and 3 Ag (1 at 2.91 and 2 at 2.96 Å) [cuboctahedron]", "Au4": "9 Au at 2.83 to 2.97 Å, 1 Ag at 2.86 Å and 2 Ga at 2.96 Å [cuboctahedron]", "Ga": "12 Au at 2.76 to 2.96 Å [cuboctahedron]"}, "lowest_mixture_of_other_formulas": [{"formula": "AgAu3", "space_group": "Pm-3m", "share_of_atoms": 0.691, "formation_energy_eV_per_atom": -0.06, "structure_is_from": "the Materials Project"}, {"formula": "Au3Ga2", "space_group": "Pnma", "share_of_atoms": 0.227, "formation_energy_eV_per_atom": -0.187, "structure_is_from": "Alexandria"}, {"formula": "AgAu8", "space_group": "I4/mmm", "share_of_atoms": 0.082, "formation_energy_eV_per_atom": -0.028, "structure_is_from": "Alexandria"}], "energy_above_that_mixture_meV_per_atom": 32}, "notes_on_the_results": {"notes": ["No lower state came from starting with parallel spins."]}, "run_times": {"relaxation_and_ground_state": ["The learned potential PET-MAD, first guess at the structure, which DFT may not use (11 atoms): 13 s on 4 vCPUs (AMD EPYC).", "r²SCAN single point, 2 runs (11 atoms): 17 s (200 k-points, light settings) and 18 s (64 k-points, spin-polarised) on 4 vCPUs (AMD EPYC).", "r²SCAN single point, 3 runs (11 atoms): from 8 s (200 k-points, spin-polarised, light settings) to 12 s (450 k-points) on 16 vCPUs (AMD EPYC), summing to 29 s.", "r²SCAN relaxation, 2 runs (11 atoms): 14 s (200 k-points, 7 steps) and 32 s (450 k-points, 5 steps) on 16 vCPUs (AMD EPYC).", "r²SCAN single point with band energies (11 atoms, 240 k-points, bands at 366 k-points): 18 s on 16 vCPUs (AMD EPYC).", "r²SCAN single point with density of states (11 atoms, 135 k-points, 1,080-point k-mesh for the density of states): 12 s on 16 vCPUs (AMD EPYC).", "r²SCAN+SOC single point with density of states (11 atoms, 135 k-points, 1,080-point k-mesh for the density of states): 44 s on 16 vCPUs (AMD EPYC).", "Together these used 43 vCPU-minutes."]}}